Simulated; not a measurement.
{"formula": "Ba2PdPH", "space_group": "P2_1/m", "property": "Bader charges", "method": {"name": "r²SCAN+rVV10, with Bader's analysis of the density", "program": "our DFT code", "known_error": "In our tests on over 100 crystals, our DFT code's and VASP's mean charges of an element differed by 0.01 e in the median, and by about 0.3 e at most, in perchlorates, where our DFT code's match a calculation with all the electrons."}, "notes": ["A Bader charge is not an oxidation state: in a salt it's usually smaller, and in an alloy it also counts how the atoms share the space.", "Our own script averages the atoms' charges, and gives any maximum of the density on a bond between two like atoms of a non-metal or metalloid to those atoms."], "caution": "The crystal's structure or ground state is in some doubt; see the notes after the results.", "values": {"mean_charges_e": {"Ba": 1.27, "Pd": -0.56, "P": -1.42, "H": -0.55}, "mean_basin_volumes_Å3": {"Ba": 29.0, "Pd": 22.7, "P": 32.8, "H": 11.4}}, "structure": {"cell": {"a": 6.776, "b": 4.454, "c": 8.716, "beta": 108.14}, "sites": [["Ba", "2e", 0.223, 0.25, 0.4169], ["Ba", "2e", 0.2485, 0.25, 0.9519], ["Pd", "2e", 0.5594, 0.25, 0.7611], ["P", "2e", 0.6444, 0.25, 0.291], ["H", "2e", 0.8305, 0.25, 0.8381]], "relaxed_in": "r²SCAN+rVV10", "starting_structure": "a calculated one from the Alexandria database"}, "ground_state": {"method": "r²SCAN+rVV10", "program": "our DFT code", "energy_above_hull_meV_per_atom": 33, "magnetic_order": "none"}, "notes_on_the_results": {"notes": ["The remaining notes are on the crystal's structure and ground state.", "In r²SCAN+rVV10, a gap as narrow as this crystal's is often half the real one, or less."]}, "run_times": {"this_property": ["Our DFT code, r²SCAN+rVV10 single point with Bader charges (10 atoms, 144 k-points): 43 s on 4 vCPUs (Intel Xeon)."]}}